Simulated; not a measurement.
{"formula": "YV0.75Al0.25O3", "space_group": "Pnma", "property": "random alloy", "of": {"alloy": "YV1-xAlxO3", "x": 0.25}, "method": {"name": "r²SCAN+U (U = 1 eV on V) on a special quasirandom cell of 80 atoms, at 0 K and without the entropy of mixing; the gap is HSE06's without spin–orbit coupling, from that cell's highest filled level to its lowest empty one", "program": "The DFT code, and icet 4.0 for the arrangement", "known_error": "In our tests on seven magnetic oxides of Ti or V, HSE06's gap was 0.9 to 2.2 eV wider than the measured one."}, "notes": ["The gap is that of one small arrangement, whose outermost levels may lie on a few atoms, so it can differ in a larger cell.", "In our tests two codes' mixing energies differed by up to 1.3 meV per atom, which here would be 0.03 eV in the interaction parameter.", "r²SCAN+U can choose the wrong magnetic order for an end member, or give one to a crystal that really has none.", "The cell holds only 4 Al atoms, so it is a rough stand-in for a random alloy.", "The distances are means over each shared site's 6 nearest atoms.", "The formation energy is relative to hcp Y (ferromagnetic in r²SCAN, unlike the real metal; the moments lower that metal by about 40 meV per Y atom), V's fitted energy, fcc Al and O₂'s fitted energy."], "structure": {"cell": {"a": 5.607, "b": 7.492, "c": 5.251}, "sites": [["Y", "4c", 0.0683, 0.25, 0.4823], [{"V": 0.75, "Al": 0.25}, "4a", 0, 0, 0], ["O", "4c", 0.4618, 0.25, 0.6067], ["O", "8d", 0.1921, 0.554, 0.6972]], "relaxed_in": "r²SCAN+U", "starting_structure": "one between the relaxed YVO3 and YAlO3, both begun in the structure of YVO3, which is a measured one from the Crystallography Open Database"}, "values": {"band_gap_eV": 2.54, "mixing_energy_meV_per_atom": 7.6, "interaction_parameter_eV_per_shared_site": 0.204, "formation_energy_eV_per_atom": -3.389, "net_spin_moment_μB_per_atom": 0.3, "mean_sizes_of_spin_moments_in_atomic_spheres_μB": {"V": 1.51}, "density_g_per_cm3": 5.48, "volume_Å3_per_atom": 11.03, "volume_above_vegards_law_percent": 0.2, "mean_nearest_neighbour_distances_Å": {"V–O": 2.01, "Al–O": 1.93}}, "ground_state": {"method": "r²SCAN+U", "program": "dft", "energy_above_hull_meV_per_atom": 8}, "notes_on_the_results": {"notes": ["The cell's spins were started in the ferromagnetic order that was found for YVO3, with its ions' orbitals filled as in the end members. No other start was tried, so a lower state may exist, and a real alloy's spins may be disordered. The mixing energy is taken from each end member's own lowest state, which for YAlO3 has no moments.", "The structure is the supercell's average, in YVO3's symmetry, and the atoms lie up to 0.11 Å from its sites. A learned potential took the relaxation's first steps, and DFT finished it."]}, "run_times": {"this_property": ["r²SCAN+U single point, 12 runs (20 atoms): from 7 s (90 k-points, light settings) to 74 s (192 k-points, spin-polarised) on 4 vCPUs, summing to 6.8 min.", "r²SCAN+U single point, 21 runs (spin-polarised): from 14 s (20 atoms, 90 k-points, light settings) to 2.0 min (40 atoms, 48 k-points, light settings) on 16 vCPUs, summing to 20 min.", "r²SCAN+U search for the lowest filling of the orbitals, 2 runs (20 atoms, 18 k-points, spin-polarised, light settings): 43 s to 5.8 min each on 4 vCPUs (Intel Xeon).", "r²SCAN+U relaxation, 2 runs (20 atoms, spin-polarised): 73 s (90 k-points, 4 steps) and 84 s (36 k-points, 8 steps) on 4 vCPUs.", "r²SCAN+U relaxation (40 atoms, 24 k-points, spin-polarised, 5 steps): 6 s on one H100 GPU.", "r²SCAN+U single point with band energies (20 atoms, 200 k-points, bands at 118 k-points, spin-polarised): 41 s on 16 vCPUs (AMD EPYC).", "r²SCAN+U single point with band energies (20 atoms, 200 k-points, bands at 24 k-points, spin-polarised): 64 s on 4 vCPUs (Intel Xeon Platinum 8375C).", "The learned potential PET-MAD, first guess at the structure, which DFT may not use (20 atoms): 12 s on 4 vCPUs (AMD EPYC).", "r²SCAN single point, 3 runs (20 atoms): from 13 s (200 k-points) to 26 s (54 k-points, spin-polarised) on 4 vCPUs (Intel Xeon), summing to 54 s.", "r²SCAN relaxation (20 atoms, 54 k-points, 5 steps): 6 s on 16 vCPUs (Intel Xeon).", "r²SCAN relaxation (20 atoms, 36 k-points, 6 steps): 27 s on 4 vCPUs (Intel Xeon).", "r²SCAN single point with band energies, 2 runs (20 atoms, 200 k-points): 8 s (bands at 12 k-points) and 14 s (bands at 80 k-points) on 16 vCPUs (Intel Xeon).", "The learned potential PET-OMat, relaxations of the shaken end members, with the choice of their supercell (80 atoms): 57 s on 4 vCPUs (AMD EPYC).", "icet and the learned potential PET-OMat, search for a special quasirandom structure, and its relaxation to start DFT from (80 atoms): 29 s on 4 vCPUs (Intel Xeon).", "r²SCAN+U relaxation, with its SCF unconverged, 2 runs (80 atoms, 3×3×3 k-mesh, spin-polarised): 32 to 50 min each on 16 vCPUs (Intel Xeon).", "r²SCAN+U relaxation, unconverged, 2 runs (80 atoms, 3×3×3 k-mesh, spin-polarised, 6 steps): 2.6 to 3.5 h each on 32 vCPUs (Intel Xeon).", "r²SCAN+U relaxation, 2 runs (80 atoms, spin-polarised, 5 steps): 18 min (3×3×3 k-mesh) and 22 min (48 k-points) on 16 vCPUs (Intel Xeon).", "r²SCAN+U single point (80 atoms, 48 k-points, spin-polarised): 25 min on 16 vCPUs (Intel Xeon).", "r²SCAN+U single point with band energies, 2 runs (80 atoms, 48 k-points, spin-polarised): 12 min (bands at 37 k-points) and 15 min (bands at 44 k-points) on 16 vCPUs (Intel Xeon).", "HSE06 single point with band energies (80 atoms, 8 k-points, bands at 3 k-points, spin-polarised): 14 min on 32 vCPUs (Intel Xeon).", "Together these used 254 vCPU-hours and 6 s of an H100.", "Its runs, timed or not, include those on its pure end members."]}}